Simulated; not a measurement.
{"formula": "SrCaMg2Cl8", "space_group": "P2/m", "property": "refractive index and optical absorption", "method": {"name": "r²SCAN+rVV10 by independent particles, moved to HSE06's gap, without excitons, local fields, phonons or spin–orbit coupling", "program": "dft", "known_error": "In our tests on 54 crystals with direct gaps over 1.2 eV, it missed the refractive index measured below the gap by 3% on average, while Abbe numbers were about a quarter too high, and absorption near the edge was often only half the measured."}, "notes": ["The onsets rest on HSE06's gap, which is too narrow in such halides, and leave out excitons, which lower a real edge and so take back part of that error. In our tests on five, that gap lay from 1.5 eV under the measured edge of absorption to 0.3 above it.", "The remaining notes are on the crystal's structure and ground state.", "The gap of a halide in r²SCAN+rVV10 is typically 25 to 35% too narrow, by our tests."], "values": {"refractive_index_at_long_wavelengths": 1.69, "electronic_permittivity": 2.86, "refractive_index_at_589_nm": 1.71, "refractive_index_at_589_nm_by_polarisation": {"at 40° from c": 1.7, "at 41° from a": 1.71, "along b": 1.72}, "birefringence_at_long_wavelengths": 0.02, "birefringence_at_589_nm": 0.021, "abbe_number": 48, "onset_of_direct_absorption_at_1_per_μm_eV": 6.22, "onset_above_band_gap_eV": 0.12, "onset_of_direct_absorption_at_10_per_μm_eV": 7.42, "direct_absorption_at_589_nm_per_μm": 0, "efficiency_of_an_ideal_solar_cell_0.5_μm_thick_by_direct_absorption_percent": 0.0}, "structure": {"cell": {"a": 6.057, "b": 7.896, "c": 6.327, "beta": 90.8}, "sites": [["Sr", "1a", 0, 0, 0], ["Ca", "1b", 0, 0.5, 0], ["Mg", "2l", 0.5, 0.2544, 0.5], ["Cl", "2m", 0.2822, 0, 0.6407], ["Cl", "2n", 0.2756, 0.5, 0.6528], ["Cl", "4o", 0.2609, 0.2617, 0.1783]], "relaxed_in": "r²SCAN+rVV10", "starting_structure": "a calculated one from the Alexandria database"}, "ground_state": {"method": "r²SCAN+rVV10", "program": "dft", "energy_above_hull_meV_per_atom": 61, "magnetic_order": "none"}, "notes_on_the_results": {"notes": ["Every transition is moved up by 0.79 eV, which makes the least direct gap 6.14 eV, as in HSE06. The band gap in HSE06 is 6.10 eV, and without phonons nothing is absorbed between the two.", "The transition across r²SCAN+rVV10's least direct gap, at Γ, is allowed: its Kane energy 2|p|²/m is 2.03 eV, as a mean over polarisations. That is summed over the 3 transitions within about 0.03 eV of the lowest.", "Some polarisation reaches 1 per μm at 6.16 eV, and at 7.11 eV all of them do, a spread of 0.95 eV. The first polarisation lies at 23° from a and the last along b, 90° apart.", "Up to 13 eV, the mean ε₂, smoothed by 0.1 eV, has a peak of 4.8 at 10.2 eV."]}, "run_times": {"this_property": ["HSE06 single point with band energies (12 atoms, 3×3×3 k-mesh, bands at 7 k-points): 8 s on 16 vCPUs (AMD EPYC).", "r²SCAN+rVV10 single point with independent-particle optics (12 atoms, 60 k-points, 114 bands, k·p interpolation between the k-points): 37 s on 4 vCPUs (AMD EPYC).", "r²SCAN+rVV10 single point with independent-particle optics (12 atoms, 60 k-points, 1 k-point for the optics, 42 empty bands): 16 s on 4 vCPUs (AMD EPYC).", "Together these used 5.7 vCPU-minutes."]}}